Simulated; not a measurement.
{"formula": "CsSm2Ag3Te5", "space_group": "Cmcm", "property": "refractive index and optical absorption", "method": {"name": "r²SCAN+rVV10 by independent particles, moved to HSE06's gap, without excitons, local fields, phonons or spin–orbit coupling", "program": "our DFT code", "known_error": "We have no test with 4f electrons held in the core, and in our tests on 54 other crystals with direct gaps over 1.2 eV, it missed the refractive index measured below the gap by 3% on average."}, "notes": ["If p, d or f levels of Te form a band edge, spin–orbit coupling mixes them, which can brighten a weak or forbidden transition, though not one that parity forbids. The 4f electrons of Sm are held in the core, so every transition from or to them is missing, and the real crystal can absorb light below these onsets.", "The onsets share the error of HSE06's gap. In our tests on 80 compounds of Cu or Ag, HSE06 missed the measured gap by 0.35 eV on average, and was usually too narrow.", "The remaining notes are on the crystal's structure and ground state.", "Sm is calculated as trivalent, with its 4f electrons held in the core, so their moment and levels are left out. Its PAW file is pslibrary's, regenerated with an added f projector that was set by agreement with VASP.", "Sm's empty 4f level may really lie below the conduction band, and narrow the gap.", "r²SCAN+rVV10 puts Cu's and Ag's filled d levels too high, so such a compound's gap is typically 0.6 to 1.1 eV too narrow, and can close.", "With spin–orbit coupling a gap in r²SCAN+rVV10 is usually too narrow, so it needn't be nearer the real one than the gap without.", "The ground state's values with spin–orbit coupling are our DFT code's without it, plus the changes that VASP finds in r²SCAN, since our DFT code can't add it with our PAW files that hold 4f electrons in the core."], "caution": "Some of these results are doubtful; see the notes after them.", "values": {"refractive_index_at_long_wavelengths": 2.91, "electronic_permittivity": 8.49, "refractive_index_at_589_nm": 3.67, "refractive_index_at_589_nm_by_polarisation": {"along a": 3.68, "along b": 3.56, "along c": 3.76}, "birefringence_at_long_wavelengths": 0.175, "birefringence_at_589_nm": 0.201, "abbe_number": null, "onset_of_direct_absorption_at_1_per_μm_eV": 2.04, "onset_above_band_gap_eV": 0.48, "onset_of_direct_absorption_at_10_per_μm_eV": 2.45, "direct_absorption_at_589_nm_per_μm": 2.7, "efficiency_of_an_ideal_solar_cell_0.5_μm_thick_by_direct_absorption_percent": 16.6}, "structure": {"cell": {"a": 4.576, "b": 16.157, "c": 18.693}, "sites": [["Cs", "4c", 0, 0.058, 0.25], ["Ag", "4c", 0, 0.3405, 0.25], ["Ag", "8f", 0, 0.4153, 0.5295], ["Sm", "8f", 0, 0.1912, 0.5937], ["Te", "4c", 0, 0.7442, 0.25], ["Te", "8f", 0, 0.1736, 0.0727], ["Te", "8f", 0, 0.4395, 0.1204]], "relaxed_in": "r²SCAN+rVV10", "starting_structure": "a measured one from the Crystallography Open Database"}, "ground_state": {"method": "r²SCAN+rVV10", "program": "our DFT code", "energy_above_hull_meV_per_atom": 0, "magnetic_order_without_4f_moments": "none"}, "notes_on_the_results": {"notes": ["Every transition is moved up by 0.38 eV, which makes the least direct gap 1.72 eV, as in HSE06. The band gap in HSE06 is 1.56 eV, and without phonons nothing is absorbed between the two.", "The transition across r²SCAN+rVV10's least direct gap, at Γ, is forbidden or nearly so: its Kane energy 2|p|²/m is under 0.01 eV. The first transition at that point whose mean Kane energy is 1 eV or more lies 0.40 eV higher.", "Direct absorption that is under 1 per μm, but can still matter in a thick piece, begins at the least direct gap of 1.72 eV.", "The polarisations' onsets lie close together: their spread, from where one reaches 1 per μm to where all do, is 0.06 eV.", "Up to 9 eV, the mean ε₂, smoothed by 0.1 eV, has a peak of 12 at 3.3 eV.", "Light of 589 nm lies above the direct gap, so the index there is the real part of a complex one, which we haven't tested and which can change fast with the wavelength. The mean index rises by 0.7457 from 656 to 486 nm, for an Abbe number of 3.6, which doesn't count, since the crystal absorbs at or near those wavelengths.", "Sunlight (AM1.5G) offers 26.8 mA/cm² above the band gap of 1.56 eV, of which a film 500 nm thick on a mirror, with no reflection at its front, absorbs 14.5 by direct transitions. With only the radiative loss of a perfect absorber with that gap, a film's efficiency would be 16.6%.", "Spin–orbit coupling, which is left out, narrows the least direct gap by an estimated 0.19 eV, and may move the onsets by as much. The absorption at 589 nm could then be much stronger.", "The remaining notes are on the crystal's structure and ground state.", "The ground state's band edges weren't searched for again with spin–orbit coupling, so its gap with that may be too wide."]}, "run_times": {"this_property": ["Our DFT code, HSE06 single point with band energies (22 atoms, 20 k-points, bands at 4 k-points): 5.9 min on 32 vCPUs (AMD EPYC).", "Our DFT code, r²SCAN+rVV10 single point with independent-particle optics (22 atoms, 24 k-points, 308 bands, k·p interpolation between the k-points): 4.4 min on 4 vCPUs (AMD EPYC).", "Our DFT code, r²SCAN+rVV10 single point with independent-particle optics (22 atoms, 24 k-points, 1 k-point for the optics, 56 empty bands): 1.7 min on 4 vCPUs (AMD EPYC).", "Together these used 3.6 vCPU-hours."]}}